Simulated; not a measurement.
{"series": "recombinative desorption, as the cover of the other sites changes (reaction: Cl* + H* → HCl(g); crystal: Si; face: (001)-2×1; at the two atoms of one dimer (Si–Cl and Ge–H))", "what_changes": "the cover of the other sites", "about": "These values are gathered from the members' own records, and the series may have further members that aren't given here. A pair of members is compared in the methods that have both. The methods disagree on it if two put it in opposite orders, each by more than any stated margin, and it's otherwise too close to tell if one is within that margin. Signs are counted likewise. A percentage is null where the mean size is within the margin. Agreement between methods doesn't show that they're right.", "quantities": [{"quantity": "the largest rise on the whole way from the reactants to the products, any desorption included, in eV", "methods_and_checks": [{"for": ["Cl", "H"], "about": "Plane-wave PAW DFT on slabs in the DFT code, with no zero-point terms. A learned potential proposed the structures, r²SCAN+rVV10 converged them, and any other method is a single point on those. This sort of step missed our check against measurements. Against 6 measured barriers to the desorption of H₂ from Si, Ge and diamond, and of HCl and HBr from Ge, with zero-point terms added and the lowest of our mechanisms for each, r²SCAN+rVV10 was off by 0.33 eV on average (15% of their mean size), and too high in 4. On the same structures the error was 0.34 eV (15%) in HSE06-D3(BJ), 0.43 eV (19%) in rev-vdW-DF2, 0.49 eV (21%) in RPBE. Of 8 differences over 0.3 eV between those cases, r²SCAN+rVV10 had the right sign in 8, and was off by 0.63 eV (39%) on average. Most of the references rest on desorption peaks with an assumed prefactor, and are uncertain by about 15%. The largest misses, on diamond, are each for one mechanism. RPBE has no dispersion term, so can put a state that dispersion binds, as it does a large adsorbed molecule, far too high. The methods' agreement is therefore also counted without it. A value “on a cluster” is a hybrid's on the slab, corrected to the named method on a cluster that is cut from it, and so isn't independent of that hybrid's."}, {"for": ["none"], "about": "Plane-wave PAW DFT on slabs in the DFT code, with no zero-point terms. A learned potential proposed the structures, r²SCAN+rVV10 converged them, and any other method is a single point on those. This sort of step missed our check against measurements. Against 6 measured barriers to the desorption of H₂ from Si, Ge and diamond, and of HCl and HBr from Ge, with zero-point terms added and the lowest of our mechanisms for each, r²SCAN+rVV10 was off by 0.33 eV on average (15% of their mean size), and too high in 4. On the same structures the error was 0.34 eV (15%) in HSE06-D3(BJ), 0.43 eV (19%) in rev-vdW-DF2, 0.49 eV (21%) in RPBE. Of 8 differences over 0.3 eV between those cases, r²SCAN+rVV10 had the right sign in 8, and was off by 0.63 eV (39%) on average. Most of the references rest on desorption peaks with an assumed prefactor, and are uncertain by about 15%. The largest misses, on diamond, are each for one mechanism. RPBE has no dispersion term, so can put a state that dispersion binds, as it does a large adsorbed molecule, far too high. The methods' agreement is therefore also counted without it."}], "members": [{"member": "Cl", "r²SCAN+rVV10": 2.65, "CCSD(T) on a cluster": 2.65, "HSE06-D3(BJ)": 2.6, "rev-vdW-DF2": 2.31, "RPBE": 1.89, "ωB97M-V": 2.74}, {"member": "H", "note": "No saddle was found.", "r²SCAN+rVV10": 2.7, "CCSD(T) on a cluster": 2.7, "HSE06-D3(BJ)": 2.66, "rev-vdW-DF2": 2.38, "RPBE": 2.05, "ωB97M-V": 2.8}, {"member": "none", "note": "No saddle was found. Its own record lists a doubt.", "r²SCAN+rVV10": 2.49, "HSE06-D3(BJ)": 2.42, "rev-vdW-DF2": 2.16, "RPBE": 1.82}], "agreement": {"margin": 0.03, "all methods but CCSD(T) on a cluster and RPBE": {"on_each_member's_sign": {"agree": 3, "disagree": 0}, "on_each_pair's_order": {"agree": 3, "disagree": 0}}, "all methods": {"on_each_member's_sign": {"agree": 3, "disagree": 0}, "on_each_pair's_order": {"agree": 3, "disagree": 0}}, "HSE06-D3(BJ) against r²SCAN+rVV10": {"on_each_member's_sign": {"agree": 3, "disagree": 0}, "on_each_pair's_order": {"agree": 3, "disagree": 0}, "mean_difference": -0.0533, "mean_absolute_difference_as_percent_of_the_mean_size": 2.0, "mean_absolute_difference_in_changes_between_members_as_percent_of_their_mean_size": 14.3}, "rev-vdW-DF2 against r²SCAN+rVV10": {"on_each_member's_sign": {"agree": 3, "disagree": 0}, "on_each_pair's_order": {"agree": 3, "disagree": 0}, "mean_difference": -0.33, "mean_absolute_difference_as_percent_of_the_mean_size": 12.6, "mean_absolute_difference_in_changes_between_members_as_percent_of_their_mean_size": 9.5}, "ωB97M-V against r²SCAN+rVV10": {"on_each_member's_sign": {"agree": 2, "disagree": 0}, "on_each_pair's_order": {"agree": 1, "disagree": 0}, "mean_difference": 0.095, "mean_absolute_difference_as_percent_of_the_mean_size": 3.6, "mean_absolute_difference_in_changes_between_members_as_percent_of_their_mean_size": 20.0}, "RPBE against r²SCAN+rVV10": {"on_each_member's_sign": {"agree": 3, "disagree": 0}, "on_each_pair's_order": {"agree": 3, "disagree": 0}, "mean_difference": -0.693, "mean_absolute_difference_as_percent_of_the_mean_size": 26.5, "mean_absolute_difference_in_changes_between_members_as_percent_of_their_mean_size": 52.4}, "CCSD(T) on a cluster against r²SCAN+rVV10": {"on_each_member's_sign": {"agree": 2, "disagree": 0}, "on_each_pair's_order": {"agree": 1, "disagree": 0}, "mean_difference": 0.0, "mean_absolute_difference_as_percent_of_the_mean_size": 0.0, "mean_absolute_difference_in_changes_between_members_as_percent_of_their_mean_size": 0.0}}}, {"quantity": "the reaction energy, in eV", "methods_and_checks": [{"for": ["Cl", "H"], "about": "Plane-wave PAW DFT on slabs in the DFT code, with no zero-point terms. A learned potential proposed the structures, r²SCAN+rVV10 converged them, and any other method is a single point on those. This sort of step missed our check against measurements. Against 6 measured barriers to the desorption of H₂ from Si, Ge and diamond, and of HCl and HBr from Ge, with zero-point terms added and the lowest of our mechanisms for each, r²SCAN+rVV10 was off by 0.33 eV on average (15% of their mean size), and too high in 4. On the same structures the error was 0.34 eV (15%) in HSE06-D3(BJ), 0.43 eV (19%) in rev-vdW-DF2, 0.49 eV (21%) in RPBE. Of 8 differences over 0.3 eV between those cases, r²SCAN+rVV10 had the right sign in 8, and was off by 0.63 eV (39%) on average. Most of the references rest on desorption peaks with an assumed prefactor, and are uncertain by about 15%. The largest misses, on diamond, are each for one mechanism. RPBE has no dispersion term, so can put a state that dispersion binds, as it does a large adsorbed molecule, far too high. The methods' agreement is therefore also counted without it. A value “on a cluster” is a hybrid's on the slab, corrected to the named method on a cluster that is cut from it, and so isn't independent of that hybrid's."}, {"for": ["none"], "about": "Plane-wave PAW DFT on slabs in the DFT code, with no zero-point terms. A learned potential proposed the structures, r²SCAN+rVV10 converged them, and any other method is a single point on those. This sort of step missed our check against measurements. Against 6 measured barriers to the desorption of H₂ from Si, Ge and diamond, and of HCl and HBr from Ge, with zero-point terms added and the lowest of our mechanisms for each, r²SCAN+rVV10 was off by 0.33 eV on average (15% of their mean size), and too high in 4. On the same structures the error was 0.34 eV (15%) in HSE06-D3(BJ), 0.43 eV (19%) in rev-vdW-DF2, 0.49 eV (21%) in RPBE. Of 8 differences over 0.3 eV between those cases, r²SCAN+rVV10 had the right sign in 8, and was off by 0.63 eV (39%) on average. Most of the references rest on desorption peaks with an assumed prefactor, and are uncertain by about 15%. The largest misses, on diamond, are each for one mechanism. RPBE has no dispersion term, so can put a state that dispersion binds, as it does a large adsorbed molecule, far too high. The methods' agreement is therefore also counted without it."}], "members": [{"member": "Cl", "r²SCAN+rVV10": 2.65, "CCSD(T) on a cluster": 2.65, "HSE06-D3(BJ)": 2.6, "rev-vdW-DF2": 2.31, "RPBE": 1.89, "ωB97M-V": 2.74}, {"member": "H", "r²SCAN+rVV10": 2.7, "CCSD(T) on a cluster": 2.7, "HSE06-D3(BJ)": 2.66, "rev-vdW-DF2": 2.38, "RPBE": 2.05, "ωB97M-V": 2.8}, {"member": "none", "note": "Its own record lists a doubt.", "r²SCAN+rVV10": 2.49, "HSE06-D3(BJ)": 2.42, "rev-vdW-DF2": 2.16, "RPBE": 1.82}], "agreement": {"margin": 0.03, "all methods but CCSD(T) on a cluster and RPBE": {"on_each_member's_sign": {"agree": 3, "disagree": 0}, "on_each_pair's_order": {"agree": 3, "disagree": 0}}, "all methods": {"on_each_member's_sign": {"agree": 3, "disagree": 0}, "on_each_pair's_order": {"agree": 3, "disagree": 0}}, "HSE06-D3(BJ) against r²SCAN+rVV10": {"on_each_member's_sign": {"agree": 3, "disagree": 0}, "on_each_pair's_order": {"agree": 3, "disagree": 0}, "mean_difference": -0.0533, "mean_absolute_difference_as_percent_of_the_mean_size": 2.0, "mean_absolute_difference_in_changes_between_members_as_percent_of_their_mean_size": 14.3}, "rev-vdW-DF2 against r²SCAN+rVV10": {"on_each_member's_sign": {"agree": 3, "disagree": 0}, "on_each_pair's_order": {"agree": 3, "disagree": 0}, "mean_difference": -0.33, "mean_absolute_difference_as_percent_of_the_mean_size": 12.6, "mean_absolute_difference_in_changes_between_members_as_percent_of_their_mean_size": 9.5}, "ωB97M-V against r²SCAN+rVV10": {"on_each_member's_sign": {"agree": 2, "disagree": 0}, "on_each_pair's_order": {"agree": 1, "disagree": 0}, "mean_difference": 0.095, "mean_absolute_difference_as_percent_of_the_mean_size": 3.6, "mean_absolute_difference_in_changes_between_members_as_percent_of_their_mean_size": 20.0}, "RPBE against r²SCAN+rVV10": {"on_each_member's_sign": {"agree": 3, "disagree": 0}, "on_each_pair's_order": {"agree": 3, "disagree": 0}, "mean_difference": -0.693, "mean_absolute_difference_as_percent_of_the_mean_size": 26.5, "mean_absolute_difference_in_changes_between_members_as_percent_of_their_mean_size": 52.4}, "CCSD(T) on a cluster against r²SCAN+rVV10": {"on_each_member's_sign": {"agree": 2, "disagree": 0}, "on_each_pair's_order": {"agree": 1, "disagree": 0}, "mean_difference": 0.0, "mean_absolute_difference_as_percent_of_the_mean_size": 0.0, "mean_absolute_difference_in_changes_between_members_as_percent_of_their_mean_size": 0.0}}}]}